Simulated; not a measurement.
{"formula": "Zn3CoO4", "space_group": "Pmn2_1", "property": "band gap", "method": {"name": "HSE06, without phonons or spin–orbit coupling", "program": "dft", "known_error": "In our tests on 44 magnetic insulators of 3d metals, HSE06 missed the measured gap, mostly an edge of absorption, by 0.7 eV on average, and was usually too wide."}, "notes": ["Whether the gap is direct is judged in the zone of the magnetic cell, which is twice as large as the crystal's primitive cell and folds its bands.", "The remaining notes are on the crystal's structure and ground state.", "r²SCAN+U can choose the wrong magnetic order, or give one to a crystal that really has none."], "values": {"band_gap_eV": 2.18, "gap_type": "indirect", "least_direct_gap_eV": 2.22, "sizes_of_the_largest_moments_within_atomic_spheres_μB": {"Co": 2.51}}, "structure": {"cell": {"a": 6.484, "b": 5.616, "c": 5.215}, "sites": [["Zn", "2a", 0, 0.1677, 0], ["Zn", "4b", 0.2501, 0.3337, 0.4998], ["Co", "2a", 0, 0.8337, 0.4998], ["O", "2a", 0, 0.169, 0.3793], ["O", "2a", 0, 0.834, 0.8829], ["O", "4b", 0.2513, 0.6658, 0.379]], "relaxed_in": "r²SCAN+U (U = 2.3 eV on Co)", "starting_structure": "a calculated one from the Alexandria database"}, "ground_state": {"method": "r²SCAN+U", "program": "dft", "energy_above_hull_meV_per_atom": 5, "band_gap_eV": 1.22, "magnetic_order": "antiferromagnetic"}, "run_times": {"this_property": ["HSE06 single point with band energies (32 atoms, 16 k-points, bands at 1 k-point, spin-polarised): 65 s on 16 vCPUs (AMD EPYC)."]}}